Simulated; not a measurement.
{"formula": "NaTlThCl6", "space_group": "P-31c", "property": "orbital make-up of the electronic states", "method": {"name": "r²SCAN+rVV10, with Löwdin's projections of the states", "program": "our DFT code", "known_error": "In our tests on 61 crystals, our DFT code and VASP agreed within 0.05 eV on a centre and 1 point on a share nine times in ten, but another choice of orbitals often changes a share by 10 to 60% of itself, and typically moves a centre by 0.1 eV, or by 0.3 for an early metal's d and 0.7 for a metal's p."}, "notes": ["Our DFT code projects the states on free atoms' orbitals, made orthogonal by Löwdin's method, and our own script averages over energy, so counts and shares are approximate.", "A shell's centre is the mean energy of the middle 80% of its filled states, over all its element's atoms, and its marks are the means around their 10% and 90% points. Its count includes its share of the bonds, so a formally empty shell has one too.", "Energies are from the valence-band top, and states are counted down to −12 eV, or −17 for Tl 6s, Tl 6p, Th 6d and Cl 3p. A shell may have gaps between its marks, so its centre is a mean and needn't be a level. Weight in a distant band can pull a mark far out, and the centre too.", "The shares of the highest filled and the lowest empty state are means over any states that are degenerate with them. Those within 0.3 eV can differ, since a flatter band nearby can outweigh that state.", "In reality the 5f states of Th are much changed by spin–orbit coupling and by correlation, which are left out, so their figures are only a rough guide.", "The rest of the states lies in shells that aren't named, such as most elements' outer s, or in no orbital, as between the atoms. Most metals' empty p shells aren't projected on, so their neighbours' counts and shares take in part of that weight.", "The d shell of Th is wide enough to take in part of the neighbours' states, so its weight in the filled states can be too high.", "The f shell of Th is empty in the free atom, so its count is mixed in from other states, and its weight in the filled states depends much on the projection.", "r²SCAN puts the empty f levels of Th too low, so their share of the lowest empty states can be too high.", "These states are calculated without spin–orbit coupling, which would split Th 5f, Th 6d and Tl 6p.", "The remaining notes are on the crystal's structure and ground state.", "Without spin–orbit coupling, the gap in r²SCAN+rVV10 of a halide of Tl or Pb is typically about 10% too narrow.", "With spin–orbit coupling a gap in r²SCAN+rVV10 is usually too narrow, so it needn't be nearer the real one than the gap without."], "values": {"filled_shells": {"Tl 6s": {"electrons_per_atom": 2.0, "centre_eV": -2.7, "lower_mark_eV": -4.1, "upper_mark_eV": -0.3}, "Tl 6p": {"electrons_per_atom": 0.7, "centre_eV": null, "lower_mark_eV": null, "upper_mark_eV": -1.6}, "Th 6d": {"electrons_per_atom": 2.0, "centre_eV": null, "lower_mark_eV": null, "upper_mark_eV": -1.9}, "Th 5f": {"electrons_per_atom": 0.6, "centre_eV": -1.58, "lower_mark_eV": -2.2, "upper_mark_eV": -1.0}, "Cl 3p": {"electrons_per_atom": 5.4, "centre_eV": -1.85, "lower_mark_eV": -2.9, "upper_mark_eV": -1.1}}, "shares_within_0.3_eV_of_the_valence_band_top_percent": {"Cl 3p": 62, "Tl 6s": 33, "Th 5f": 2, "Th 6d": 1, "the rest": 2}, "shares_within_0.3_eV_of_the_conduction_band_bottom_percent": {"Th 5f": 94, "Cl 3p": 2, "Tl 6p": 2, "Th 6d": 1, "the rest": 2}, "shares_of_the_highest_filled_state_percent": {"Cl 3p": 64, "Tl 6s": 32, "Th 5f": 2, "the rest": 2}, "shares_of_the_lowest_empty_state_percent": {"Th 5f": 94, "Tl 6p": 4, "the rest": 1}}, "structure": {"cell": {"a": 7.153, "c": 13.025}, "sites": [["Na", "2c", "1/3", "2/3", 0.25], ["Tl", "2b", 0, 0, 0], ["Th", "2d", "2/3", "1/3", 0.25], ["Cl", "12i", 0.0088, 0.3746, 0.6322]], "relaxed_in": "r²SCAN+rVV10", "starting_structure": "a calculated one from the Alexandria database"}, "ground_state": {"method": "r²SCAN+rVV10", "program": "our DFT code", "energy_above_hull_meV_per_atom": 58, "magnetic_order": "none"}, "notes_on_the_results": {"notes": ["Part of Tl 6p lies far down, among the s bands, which pull its lower mark down to −13.9 eV, and can pull its centre too, which comes out at −4.38 eV, so neither is given as a value.", "Part of Th 6d lies far down, among the s bands, which pull its lower mark down to −14.2 eV, and can pull its centre too, which comes out at −4.33 eV, so neither is given as a value."]}, "run_times": {"this_property": ["Our DFT code, r²SCAN+rVV10 single point with density of states (18 atoms, 48 k-points, 405-point k-mesh for the density of states): 25 s on 16 vCPUs (Intel Xeon)."]}}